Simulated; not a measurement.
{"formula": "ZnCoO3", "space_group": "P-1", "property": "effective masses", "method": {"name": "r²SCAN+U without spin–orbit coupling or phonons, as the bare bands' conductivity masses, averaged over each edge's carriers at 300 K", "program": "The DFT code and BoltzTraP2 26.3.1"}, "notes": ["A carrier's mass is the harmonic mean over directions.", "The distance to the next band is the least at one k-point, among the states within 0.1 eV of the edge.", "The moments are held in their order, which a real crystal may have lost at 300 K. Another order, even of nearly the same energy, can halve or double a heavy mass.", "These masses can depend strongly on the U, and with the same U two codes differed by a quarter in one of our tests. Real carriers in such a crystal may hop as small polarons, which are left out.", "Coordinates of k are in the reciprocal axes of the conventional cell.", "The remaining notes are on the crystal's structure and ground state.", "In our tests on oxides, the gap in r²SCAN with a U missed measured ones by 0.5 eV on average, and was about as often too wide as too narrow.", "r²SCAN+U can choose the wrong magnetic order, or give one to a crystal that really has none.", "With a U, an order of the d orbitals can distort a crystal far more than it really does."], "caution": "Some of these results are doubtful; see the notes after them.", "values": {"electron_mass_mₑ": 3.3, "electron_masses_by_direction_mₑ": {"at 14° from [1−10]": 1.7, "at 16° from the normal to the ac plane": 5.1, "at 11° from c": 7.7}, "electron_density_of_states_mass_mₑ": 5.0, "effective_density_of_conduction_states_at_300_K_per_cm3": 2.8e+20, "conduction_bottom_at": "near k = (−0.44, 0.53, 0.27)", "distance_to_the_next_conduction_band_of_its_spin_eV": 0.3, "hole_mass_mₑ": 2.4, "hole_masses_by_direction_mₑ": {"at 14° from [110]": 1.4, "at 20° from [1−11]": 2.6, "at 16° from [111]": 6.6}, "hole_density_of_states_mass_mₑ": 4.3, "effective_density_of_valence_states_at_300_K_per_cm3": 2.2e+20, "valence_top_at": "near k = (0.44, −0.41, 0.2)", "distance_to_the_next_valence_band_of_its_spin_eV": 0.24}, "structure": {"cell": {"a": 4.873, "b": 4.875, "c": 5.323, "alpha": 91.77, "beta": 116, "gamma": 118.99}, "sites": [["Zn", "2i", 0.2425, 0.3686, 0.1], ["Co", "2i", 0.185, 0.8363, 0.5186], ["O", "2i", 0.0152, 0.5598, 0.7341], ["O", "2i", 0.2704, 0.2148, 0.7295], ["O", "2i", 0.3455, 0.054, 0.2748]], "relaxed_in": "r²SCAN+U (U = 2.3 eV on Co)", "starting_structure": "a calculated one from the Materials Project"}, "ground_state": {"method": "r²SCAN+U", "program": "dft", "energy_above_hull_meV_per_atom": 142, "magnetic_order": "antiferromagnetic"}, "notes_on_the_results": {"notes": ["HSE06 puts the valence top near k = (−0.49, 0.55, 0.21), so the holes' masses may differ from these.", "The gap of these bands, 1.23 eV, is well under HSE06's, 2.42, but HSE06 can overstate the gaps of such compounds, so either may be the nearer.", "The remaining notes are on the crystal's structure and ground state.", "The crystal's relaxation began in space group R-3 with 10 atoms in the primitive cell, and didn't keep that symmetry."], "on_the_method": {"known_error": "We have no test on magnets or on bands as narrow as its electrons', whose masses depend strongly on the functional and the U, and whose real carriers often hop as small polarons."}}, "run_times": {"this_property": ["r²SCAN+U single point with band energies, 6 runs (10 atoms, 448 k-points, spin-polarised): from 26 s (bands at 2 k-points) to 45 s (bands at 273 k-points) on 16 vCPUs (AMD EPYC), summing to 3.6 min.", "BoltzTraP2, band interpolation and Boltzmann transport (10 atoms, 8 bands, 849 irreducible k-points): 28 s on 4 vCPUs (AMD EPYC).", "Together these used 60 vCPU-minutes."]}}